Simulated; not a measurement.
{"formula": "Ca2BiTaO6", "space_group": "R-3", "property": "refractive index and optical absorption", "method": {"name": "r²SCAN with spin–orbit coupling, by independent particles, with the shift that would give HSE06's gap without the coupling, and without excitons, local fields or phonons", "program": "dft", "known_error": "In our tests it missed 15 measured gaps of compounds of Tl, Pb or Bi by 0.4 eV on average, mostly too low, and eight refractive indices were 4% too high."}, "notes": ["Each transition is smeared by 0.1 eV, which limits how well an onset is placed.", "The onsets share the error of HSE06's gap. In our tests on 25 oxides of early transition metals to which it gave 2 to 4 eV, HSE06 missed the measured gap, mostly an edge of absorption, by 0.4 eV on average, and was usually too wide.", "The remaining notes are on the crystal's structure and ground state.", "With spin–orbit coupling a gap in r²SCAN is usually too narrow, so it needn't be nearer the real one than the gap without."], "structure": {"cell": {"a": 5.867, "c": 14.156}, "sites": [["Ca", "6c", 0, 0, 0.276], ["Bi", "3a", 0, 0, 0], ["Ta", "3b", 0, 0, 0.5], ["O", "18f", 0.0291, 0.2868, 0.5839]], "relaxed_in": "r²SCAN", "starting_structure": "a calculated one from the Alexandria database"}, "values": {"refractive_index_at_long_wavelengths": 2.22, "electronic_permittivity": 4.92, "refractive_index_at_589_nm": 2.33, "refractive_index_at_589_nm_by_polarisation": {"across c": 2.34, "along c": 2.31}, "birefringence_at_long_wavelengths": 0.044, "birefringence_at_589_nm": 0.034, "abbe_number": 13, "onset_of_direct_absorption_at_1_per_μm_eV": 3.09, "onset_above_band_gap_eV": 0.09, "onset_of_direct_absorption_at_10_per_μm_eV": 3.41, "direct_absorption_at_589_nm_per_μm": 0, "efficiency_of_an_ideal_solar_cell_0.5_μm_thick_by_direct_absorption_percent": 3.8}, "ground_state": {"method": "r²SCAN", "program": "dft", "energy_above_hull_meV_per_atom": 81, "magnetic_order": "none"}, "notes_on_the_results": {"notes": ["Every transition is moved up by 0.69 eV, which without the coupling would make the least direct gap 3.43 eV, as in HSE06. The coupling narrows r²SCAN's least direct gap by 0.43 eV, to 2.31 eV, which the shift makes 3.00 eV. It narrows r²SCAN's band gap by 0.43 eV, and the same change turns the 3.43 eV in HSE06 into 3.00 eV.", "The polarisations' onsets lie close together: their spread, from where one reaches 1 per μm to where all do, is 0.01 eV.", "Up to 10 eV, the mean ε₂, smoothed by 0.1 eV, has peaks of 2.9 at 3.8 eV, 6.4 at 5.3 eV and 6.1 at 6.7 eV.", "Sunlight (AM1.5G) offers 1.8 mA/cm² above the band gap of 3.00 eV, of which a film 500 nm thick on a mirror, with no reflection at its front, absorbs 1.5. With only the radiative loss of a perfect absorber with that gap, a film's efficiency would be 3.8%.", "Without the coupling, by the same functional and shift, absorption would reach 1 per μm at 3.63 eV, which is 0.20 eV above its band gap of 3.43 eV; the spread between polarisations would be 0.22 eV; the index at 589 nm would be 2.26; the Abbe number would be 18.5; a film's efficiency would be 1.0%.", "The remaining notes are on the crystal's structure and ground state.", "Without spin–orbit coupling, a wide gap in r²SCAN of an oxide of Bi is typically within about 10% of the measured edge of absorption."]}, "run_times": {"this_property": ["r²SCAN single point (10 atoms, 4×4×4 k-mesh): 4 s on 4 vCPUs (AMD EPYC).", "HSE06 single point with band energies (10 atoms, 4×4×4 k-mesh, bands at 2 k-points): 33 s on 16 vCPUs (Intel Xeon).", "r²SCAN+SOC single point with band energies (10 atoms, 4×4×4 k-mesh, with a search for the band edges over many further k-points): 9 s on 16 vCPUs (Intel Xeon).", "r²SCAN+SOC single point with independent-particle optics (10 atoms, 98 k-points, 6,272-point k-mesh for the optics, 176 bands): 17 min on 16 vCPUs (Intel Xeon).", "r²SCAN single point with independent-particle optics (10 atoms, 98 k-points, 6,272-point k-mesh for the optics, 88 bands): 85 s on 16 vCPUs (Intel Xeon).", "r²SCAN single point with independent-particle optics (10 atoms, 5×5×5 k-mesh, 88 bands, k·p interpolation between the k-points): 22 s on 4 vCPUs (AMD EPYC).", "Together these used 5.2 vCPU-hours."]}}